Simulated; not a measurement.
{"formula": "PbSe2", "space_group": "Pa-3", "property": "point defect", "of": {"defect": "Br on Se's site"}, "method": {"name": "HSE06 supercell at one k-point, with the atoms held where r²SCAN+rVV10 left them after a search in PBEsol, and corrected for its size", "program": "VASP 6.6.1, with our DFT code for the band gap and the permittivities, and pydefect 0.10.1 for the correction"}, "notes": ["Charges from +3 to −1 were calculated, in a supercell of 48 atoms whose images lie 12.4 Å apart. There, at one mean-value k-point, away from Γ, VASP relaxed twelve defect structures with PBEsol, and then, with r²SCAN+rVV10, the best at each charge that the defect held. A relaxation stops, often at its first step in the second functional, once it is predicted to gain under 4 meV more in the first or 8 meV in the second, and that gain is counted. One that runs out of steps may have up to 50 meV left. The size correction (after Kumagai and Oba) uses a static permittivity of 24.", "Only the nearest neighbours are listed, so longer bonds may be left out.", "The remaining notes are on the crystal's structure and ground state.", "The ground state's two gaps alone don't show whether spin–orbit coupling has inverted the bands.", "Without spin–orbit coupling, the gap in r²SCAN+rVV10 of a compound of Pb, Bi or Po can be far wider than the real one, as it is in PbTe and Bi₂Te₃.", "With spin–orbit coupling a gap in r²SCAN+rVV10 is usually too narrow, unless the bands are inverted, so it needn't be nearer the real one than the gap without."], "caution": "Some of these results are doubtful; see the notes after them.", "values": {"host_band_gap_eV": 0.92, "stable_charges": null, "transition_levels": [{"charges": "0/-1", "above_valence_band_eV": null, "below_conduction_band_eV": null}]}, "structure": {"cell": {"a": 7.179}, "sites": [["Pb", "4a", 0, 0, 0], ["Se", "8c", 0.4048, 0.4048, 0.4048]], "relaxed_in": "r²SCAN+rVV10", "starting_structure": "a calculated one from the Open Quantum Materials Database"}, "ground_state": {"method": "r²SCAN+rVV10", "program": "our DFT code", "energy_above_hull_meV_per_atom": 67, "magnetic_order": "none"}, "repeats": [{"of": "the study of a defect in HSE06", "report": ["Where the record gives no value, any figure that this repeat has for it isn't a value either.", "Our DFT code repeated one HSE06 run for each charge that counts, on the structure that was picked from VASP's runs, with its own PAW files. Counting from the valence-band top, it has (0/−1) shallow, under 0.01 eV from the valence-band top by a hydrogen-like model (shallow, under 0.01 eV from the valence-band top by a hydrogen-like model). VASP's values are in brackets. Any hydrogen-like estimate comes from our DFT code's own mass. The gap, the step from the supercell's k-point to the true valence-band top and the permittivity weren't repeated. Our DFT code's orbitals weren't examined, so VASP's runs decide which states count. A shallow level is a hydrogen-like estimate, and the search for a deeper state wasn't repeated.", "VASP finds no donor level, and the states that our DFT code repeated give none.", "The repeat doesn't remove any doubt that the notes give."], "run_times": {"this_calculation": ["Our DFT code, HSE06 single point, 2 runs (48 atoms, 1 k-point): 57 s and 95 s (charged cell) on 16 vCPUs (AMD EPYC).", "pydefect, finite-size charge corrections: 2 s on 4 vCPUs (AMD EPYC).", "Our DFT code, r²SCAN+rVV10 single point with band energies (12 atoms, 54 k-points, bands at 26 k-points): 20 s on 4 vCPUs (AMD EPYC).", "Together these used 42 vCPU-minutes."]}}], "notes_on_the_results": {"notes": ["VASP then ran HSE06 on two of the defect's structures and on the perfect cell, with the atoms held. Those are the states that were stable in r²SCAN or might become so, and the hybrid hasn't tested any other charge. The valence-band top is the perfect cell's highest level, moved by r²SCAN's step from its k-point to the true top, and the gap of 0.9 eV is HSE06's by our DFT code. These values leave out spin–orbit coupling, which narrows the ground state's gap by 0.44 eV.", "As the Fermi level rises through the gap, the defect's charge seems to go from 0 to −1. (0/−1) isn't settled, and came out shallow: no deeper state of its hole was found, and a hydrogen-like model with a calculated band mass of 0.27 free-electron masses binds it by under 0.01 eV. No positive state was found to be stable in the gap.", "Counting from the valence-band top, the study from r²SCAN+rVV10's energies, in the same gap, has (0/−1) shallow, under 0.01 eV from the valence-band top by a hydrogen-like model. Not all of that study's levels are settled.", "At a charge of −1, it has 3 Pb at 2.98 Å and 1 Se at 3.59 Å, where Se had 1 Se at 2.37 Å and 3 Pb at 3.06 Å, and lies 0.8 Å off the site.", "In HSE06 some of the charge is in a band at a charge of 0, so that state is left out.", "These further numbers aren't settled. A state at a charge of 0 isn't counted, since some of the charge is in a band. If it is counted, then by HSE06's own states, at 0 and −1, (0/−1) lies 0.24 eV inside the valence band. The energy of so spread a hole depends on the cell. At its one k-point, the perfect crystal's highest filled level lies 0.39 eV below the valence-band top, and the hole gains up to 0.09 eV by exchange with itself.", "The study in r²SCAN has this doubt. By a count of its electrons it could be a donor, but no run at a positive charge gave a state that is counted. r²SCAN's valence band lies above HSE06's, and may cover a donor level. So any level near that band may be wrong, and a positive charge may be stable.", "The remaining notes are on the crystal's structure and ground state.", "Another structure of this formula, one from the Materials Project in space group I4/mcm, lies 37 meV per atom below the crystal."], "on_the_method": {"known_error": "Twenty donors' levels were 0.13 eV from measured ones on average, but the eight deeper than 0.1 eV were 0.3 off and the worst 1.2."}}, "run_times": {"this_property": ["Our DFT code, r²SCAN single point, 2 runs (12 atoms): 8 s (32 k-points) and 10 s (108 k-points) on 4 vCPUs (AMD EPYC).", "Our DFT code, r²SCAN single point with band energies, 3 runs (12 atoms, 54 k-points): from 10 s (bands at 7 k-points) to 17 s (bands at 36 k-points) on 4 vCPUs (AMD EPYC), summing to 40 s.", "Our DFT code, HSE06 single point with band energies (12 atoms, 54 k-points, bands at 2 k-points): 82 s on 16 vCPUs (AMD EPYC).", "Our DFT code, r²SCAN single point with band energies (12 atoms, 54 k-points, bands at 4 k-points): 8 s on 4 vCPUs (AMD EPYC).", "Our DFT code, r²SCAN DFPT Γ-point phonons, permittivity and Born charges with their ground state (12 atoms, 54 k-points, 6×6×6 k-mesh for the density and further k-points of its own for the field's response): 64 s on 16 vCPUs (AMD EPYC).", "pydefect, finite-size charge corrections, 12 runs: 2 to 4 s each on 4 vCPUs (AMD EPYC), summing to 33 s.", "Its runs, timed or not, include those on the perfect crystal, and the semilocal search for the defect's structures."]}}